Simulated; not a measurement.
{"material": "amorphous La₂Si₂O₇", "defect": "interstitial Li", "method": "These results are calculated by density functional theory, in the hybrid HSE06 unless a key names another functional. The film is modelled by 6 periodic cells, with no surface, which were chosen from 8 for a low energy, a wide gap and few dangling bonds. First the learned potential PET-MAD-S 1.6 quenched them from the melt at about 70 K/ps, with springs to keep hot anions from pairing. r²SCAN then aged each by keeping whichever of over 100 local disturbances lowered it, and r²SCAN+rVV10 relaxed it to zero stress. Plain r²SCAN then relaxed its atoms once more. Each site is a random hollow of a cell. The film only relaxes about the defect, and isn't melted or annealed with it, so an impurity that was there during growth may be bonded otherwise. The search can move the defect by a bond or more, and to another place at each charge. Our plane-wave PAW DFT code relaxed each charge at fixed volume and spin, first in r²SCAN (500 eV) from distorted starts and from the neighbouring charges' structures, and then in HSE06 (450 eV) from the best of those, at Γ. Spin–orbit coupling and zero-point motion are left out. Charged cells have Kumagai and Oba's correction, and vertical levels that of Gake et al., both in our own code, with the film's dielectric constants from perturbation theory in r²SCAN, at Γ in one to three of its cells.", "known_error": "In our tests, mostly on vacancies, H and main-group guests in oxides and nitrides, a site's thermodynamic level in HSE06 moved by 0.05 eV in VASP at the same structures (root mean square), by 0.2 in a cell four times as large, and by 0.2 with 60% more starts, which moved a mean of six sites by 0.1. Most hardly moved, and a few by 1 eV or more. Those starts moved HSE06's vertical levels by 0.4 eV, and formation energies in both HSE06 and r²SCAN by 0.2, apart from two sites in Si₃N₄. Where we compared them, HSE06's gaps of such cells lay from about 1.5 eV under measured ones (SiO₂ and AlN) to about 1 over (Nb₂O₅), so whether a level near an edge is in a real film's gap isn't settled.", "check_against_measurements": "In HSE06, eleven vertical levels in amorphous oxides were 0.9 eV from measured absorption, photoemission and detrapping energies (root mean square), which misses our bar of 0.6, though an absorption also has the attraction that these leave out. The error in a change was 1.2 eV, against 2.1 for predicting none. HSE06's thermodynamic levels in two silicate glasses failed against redox potentials in melts: under 80% of pairs were in order, and changes were worse than predicting none. A melt compensates each charge and these cells don't, and the errors follow the defect's charge, by about 1 eV for each unit.", "definitions": "A level is the Fermi level at which two relaxed charges are equal in energy, whatever barrier lies between them. A vertical level keeps the atoms of its first charge, and has no attraction between electron and hole. Each method's edges are its own highest filled and lowest empty levels of the same cell with nothing added. They can be tail states, and they and the film's own traps can lie on the miscoordinated atoms that a fast quench leaves. U is the level at which a charge gains an electron less that at which it loses one. It is given only at sites where every carrier is on or beside the defect, and the spin on the Li changes in both steps with no bond between anions made or broken, so its mean needn't be the difference of the mean levels. A carrier counts as spread if under about half of it lies in a sphere of 15 atoms' volume. So small a cell can't hold a shallow, hydrogen-like state. A state with no unpaired electron is spin-restricted. Each method has its own state of each charge, which is the lowest that it found, except that one with a spread carrier has to be 0.7 eV lower to count, and one with a carrier trapped elsewhere 0.5 eV. Charges that weren't tried can be lower, as the film itself can trap further carriers. A bond is any contact within 0.45 Å of the covalent radii's sum that no third atom bridges at over 80°. Formation energies have the Fermi level at the method's own valence edge, and exchange atoms with bcc Li. They leave out what the glass itself gained, where undoing the defect shows a gain. If the Li held all the change, its formal valence would be the charge. An atom's spin or share is that in its Voronoi cell.", "charges_tried": ["+1", "0"], "site": "5 of 6", "place_angstrom": [2.23, 9.02, 2.83], "the_host_cells_atoms_by_number_of_bonds_in_r2scan": {"La": {"7": 4, "8": 13, "9": 3}, "O": {"2": 2, "3": 37, "4": 31}, "Si": {"4": 20}}, "structure_before_relaxing_made_from_the_r2scan_host": {"lattice_angstrom": [[11.786, 0.058, 0.11], [0.051, 11.281, -0.24], [0.107, -0.241, 11.636]], "positions_angstrom": {"La1": [4.78, 4.21, 3.66], "La2": [4.64, 8.33, 8.77], "La3": [4.33, 10.48, 3.99], "La4": [0.31, 7.92, 4.21], "La5": [5.18, 3.74, 9.41], "La6": [7.48, 11.22, 8.01], "La7": [5.59, -0.11, 11.48], "La8": [0.71, 4.44, 2.29], "La9": [8.58, 6.7, 8.09], "La10": [9.68, 0.58, 11.57], "La11": [11.52, 8.8, 8.54], "La12": [2.45, 5.19, 6.98], "La13": [11.77, 4.0, 9.86], "La14": [10.41, 7.96, 0.88], "La15": [6.3, 6.34, 0.72], "La16": [2.99, 0.35, 8.51], "La17": [12.07, 11.17, 2.31], "La18": [8.87, 5.41, 3.88], "La19": [8.49, 3.2, 6.7], "La20": [7.99, 10.57, 2.6], "O21": [4.79, 10.36, 1.65], "O22": [6.49, 4.02, 1.76], "O23": [2.78, 7.4, 10.29], "O24": [6.23, 8.9, 3.96], "O25": [8.56, 5.87, 1.37], "O26": [8.06, 9.65, 6.59], "O27": [0.55, 6.13, 5.84], "O28": [2.44, 9.76, 0.33], "O29": [11.92, 0.78, 7.49], "O30": [6.97, 8.13, 9.32], "O31": [4.5, 5.45, 10.89], "O32": [4.48, 1.74, 5.13], "O33": [2.77, 1.44, 0.52], "O34": [9.53, 3.14, 4.54], "O35": [11.97, 8.89, 2.26], "O36": [10.41, 8.49, 6.34], "O37": [2.8, 3.29, 2.46], "O38": [3.59, 2.59, 7.53], "O39": [2.21, 9.66, 9.34], "O40": [0.2, 4.15, 7.41], "O41": [1.77, 1.69, 9.85], "O42": [11.02, 6.5, 8.27], "O43": [6.56, 6.21, 3.85], "O44": [0.2, 0.73, 0.2], "O45": [4.75, 5.94, 8.18], "O46": [3.5, 8.15, 1.96], "O47": [9.35, 1.18, 7.39], "O48": [9.44, 8.17, 9.94], "O49": [12.16, 8.43, 10.85], "O50": [7.64, 8.42, 0.37], "O51": [4.57, 5.13, 5.78], "O52": [6.71, 3.13, 4.75], "O53": [9.6, 1.11, 2.65], "O54": [2.24, 4.91, 9.64], "O55": [4.41, 5.82, 2.05], "O56": [9.76, 5.34, 6.28], "O57": [11.77, 2.39, 3.24], "O58": [9.77, 10.25, 0.97], "O59": [2.67, 7.62, 7.2], "O60": [8.24, 7.52, 5.2], "O61": [10.84, 5.45, 0.23], "O62": [4.05, 9.81, 6.74], "O63": [7.81, 10.37, 10.43], "O64": [10.66, 1.94, 9.59], "O65": [0.79, 3.28, 0.23], "O66": [5.9, 7.36, 6.23], "O67": [2.18, 6.11, 0.66], "O68": [10.77, 6.39, 3.15], "O69": [6.58, 1.52, 6.77], "O70": [6.47, 0.42, 4.32], "O71": [4.89, 1.89, 2.09], "O72": [7.13, 4.95, 10.31], "O73": [6.96, 5.07, 7.14], "O74": [2.68, 8.84, 4.7], "O75": [7.47, 2.58, 9.24], "O76": [2.68, 0.6, 3.01], "O77": [1.42, 9.88, 6.72], "O78": [2.5, 3.5, 5.28], "O79": [9.9, 3.74, 2.1], "O80": [10.26, 10.76, 8.91], "O81": [7.21, 1.38, 1.05], "O82": [5.1, -0.34, 9.29], "O83": [2.03, 6.26, 3.23], "O84": [5.51, 2.39, 11.3], "O85": [0.24, 10.82, 4.57], "O86": [9.04, 3.42, 11.34], "O87": [2.29, 0.83, 6.03], "O88": [9.29, 4.47, 8.9], "O89": [9.38, 9.58, 4.1], "O90": [4.91, 8.66, 11.22], "Si91": [6.12, 2.6, 1.15], "Si92": [6.63, 7.56, 4.73], "Si93": [2.94, 5.83, 10.77], "Si94": [0.93, 11.26, 5.9], "Si95": [3.02, 6.6, 2.03], "Si96": [10.56, 0.88, 8.4], "Si97": [10.17, 2.49, 3.23], "Si98": [5.58, 5.83, 6.78], "Si99": [6.15, 1.7, 5.23], "Si100": [3.16, 2.26, 5.98], "Si101": [2.76, 8.93, 6.3], "Si102": [3.22, 1.8, 2.07], "Si103": [3.91, 9.25, 0.87], "Si104": [1.92, 8.78, 10.65], "Si105": [1.44, 1.59, 11.42], "Si106": [9.08, 8.95, 5.56], "Si107": [8.24, 3.81, 9.94], "Si108": [8.0, 8.72, 10.49], "Si109": [11.24, 5.53, 6.93], "Si110": [9.53, 4.71, 0.82], "Li111": [2.23, 9.02, 2.83]}}, "gap_in_hse06_ev": 5.53, "gap_in_r2scan_ev": 4.51, "levels": [{"charges": "+1/0", "above_valence_edge_in_hse06_ev": 4.62, "below_conduction_edge_in_hse06_ev": 0.91, "above_valence_edge_in_r2scan_ev": 3.89, "notes_on_hse06": ["Here a carrier lies mainly on the film's atoms beyond the defect's first neighbours at charge 0, in a trap that the film has anyway or that the defect made."]}], "states_in_hse06": [{"charge": "+1", "unpaired_electrons": 0, "lowest_of_the_charges_tried_at_fermi_levels": "below 4.62 eV", "formation_energy_in_r2scan_ev": -3.71, "correction_included_in_hse06_ev": 0.14, "bonds_of_the_added_Li": "O at 1.86, O at 1.91, O at 1.96, O at 2.01 Å", "unpaired_electrons_tried_in_either_method": [0], "starts": {"HSE06": 1, "r²SCAN": 8}, "largest_force_ev_per_angstrom": 0.017, "relaxed_positions_of_atoms_that_moved_over_0.15_angstrom": {"La2": [4.66, 8.36, 8.62], "La4": [-0.17, 8.09, 4.42], "O26": [7.74, 9.8, 6.46], "O35": [12.12, 8.94, 2.44], "O36": [10.1, 8.56, 6.57], "O46": [3.63, 7.95, 1.69], "O54": [2.29, 4.87, 9.49], "O55": [4.46, 5.6, 1.92], "O59": [2.76, 7.62, 7.02], "O62": [3.97, 9.87, 6.58], "O67": [2.22, 5.96, 0.47], "O68": [10.59, 6.61, 3.17], "O74": [2.58, 8.9, 4.54], "O77": [1.33, 9.8, 6.61], "O83": [2.07, 6.32, 3.0], "O85": [0.09, 10.94, 4.62], "O90": [4.9, 8.79, 11.03], "Si93": [3.0, 5.78, 10.6], "Si95": [3.1, 6.4, 1.8], "Si101": [2.71, 8.94, 6.14], "Si106": [8.84, 9.01, 5.65], "Li111": [2.09, 8.33, 2.84]}}, {"charge": "0", "unpaired_electrons": 1, "carriers": "some trapped elsewhere in the film", "lowest_of_the_charges_tried_at_fermi_levels": "above 4.62 eV", "formation_energy_in_r2scan_ev": 0.18, "bonds_of_the_added_Li": "O at 1.81, O at 1.82, O at 1.86, O at 2.07 Å", "atoms_with_most_spin": [{"atom": "La16", "spin": 0.24, "from_the_added_atom_angstrom": 6.4, "bonds": "O at 2.28, O at 2.45, O at 2.45, O at 2.49, O at 2.59, O at 2.67, O at 3.16, O at 3.17 Å"}, {"atom": "La5", "spin": 0.23, "from_the_added_atom_angstrom": 7.6, "bonds": "O at 2.33, O at 2.40, O at 2.55, O at 2.61, O at 2.61, O at 2.68 Å"}, {"atom": "La7", "spin": 0.14, "from_the_added_atom_angstrom": 5.8, "bonds": "O at 2.28, O at 2.40, O at 2.47, O at 2.55, O at 2.57, O at 2.86, O at 2.88, O at 3.16 Å"}, {"atom": "O82", "spin": 0.1, "from_the_added_atom_angstrom": 6.8, "bonds": "La at 2.28, La at 2.33, La at 2.45, La at 2.56 Å"}], "unpaired_electrons_tried_in_either_method": [1], "starts": {"HSE06": 2, "r²SCAN": 15}, "largest_force_ev_per_angstrom": 0.014, "relaxed_positions_of_atoms_that_moved_over_0.15_angstrom": {"La2": [4.74, 8.27, 8.59], "La4": [-0.24, 8.15, 4.47], "La5": [5.2, 3.55, 9.35], "La7": [5.44, 0.06, 11.39], "La9": [8.58, 6.58, 8.24], "La11": [11.45, 8.86, 8.67], "La15": [6.34, 6.37, 0.46], "La17": [12.0, 11.28, 2.42], "O21": [4.94, 10.26, 1.55], "O22": [6.65, 3.91, 1.97], "O23": [2.9, 7.36, 10.11], "O26": [7.68, 9.78, 6.54], "O27": [0.46, 6.31, 5.84], "O28": [2.85, 9.77, 0.01], "O29": [11.9, 0.67, 7.62], "O30": [7.07, 8.04, 9.41], "O31": [4.5, 5.26, 10.77], "O35": [12.1, 8.98, 2.47], "O36": [10.08, 8.64, 6.58], "O39": [2.13, 9.61, 9.17], "O49": [12.33, 8.42, 10.95], "O50": [7.78, 8.44, 0.45], "O55": [4.53, 5.8, 1.9], "O58": [9.86, 10.27, 1.1], "O59": [2.8, 7.6, 7.02], "O62": [3.94, 9.89, 6.53], "O67": [2.25, 6.07, 0.49], "O68": [10.54, 6.7, 3.16], "O72": [7.24, 4.95, 10.18], "O74": [2.54, 8.89, 4.55], "O77": [1.28, 9.75, 6.59], "O80": [10.13, 10.79, 9.0], "O81": [7.22, 1.25, 1.17], "O82": [5.14, -0.77, 9.28], "O83": [2.1, 6.26, 3.04], "O84": [5.72, 2.44, 11.42], "O85": [0.06, 10.94, 4.65], "O88": [9.37, 4.34, 8.88], "O89": [9.27, 9.63, 4.24], "O90": [5.15, 8.12, 11.35], "Si91": [6.23, 2.55, 1.28], "Si93": [3.0, 5.78, 10.59], "Si95": [3.12, 6.49, 1.84], "Si101": [2.69, 8.93, 6.16], "Si103": [4.14, 9.09, 0.78], "Si104": [2.06, 8.74, 10.52], "Si106": [8.8, 9.05, 5.68], "Li111": [1.99, 8.32, 2.92]}}]}